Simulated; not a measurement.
{"formula": "Cs3NaIrO6", "space_group": "R-3c", "property": "band gap and magnetic moments under pressure", "method": {"name": "r²SCAN, from cells of slightly less and more volume with the shape and atoms relaxed, at 0 K", "program": "dft", "known_error": "In our tests of r²SCAN on nine mostly stiff crystals without moments, the gap's dE/d ln V was on average 1.0 eV from the measured one and its dE/dP 7 meV per GPa, though a soft crystal's error per GPa can be many times that, and those tests say nothing of a magnet's slopes."}, "notes": ["The remaining notes are on the crystal's structure and ground state.", "The ground state's two gaps alone don't show whether spin–orbit coupling has inverted the bands.", "The magnetic orders were compared without spin–orbit coupling, which is strong on Ir, and can change which is lowest.", "r²SCAN can choose the wrong magnetic order, or give one to a crystal that really has none."], "caution": "Some of these results are doubtful; see the notes after them.", "structure": {"cell": {"a": 11.167, "c": 11.965}, "sites": [["Cs", "18e", 0.355, 0, 0.25], ["Na", "6a", 0, 0, 0.25], ["Ir", "6b", 0, 0, 0], ["O", "36f", 0.013, 0.1423, 0.4081]], "relaxed_in": "r²SCAN", "starting_structure": "a guess, made by putting other elements into another crystal's structure, and relaxing or resizing it with learned potentials"}, "values": {"gap_slope_with_pressure_meV_per_GPa": -11.5, "gap_slope_with_log_volume_eV": 0.43, "least_direct_gap_slope_with_log_volume_eV": 0.26, "log_moment_slope_with_log_volume": 0.45, "hydrostatic_bulk_modulus_GPa": 37.6}, "ground_state": {"method": "r²SCAN", "program": "dft", "energy_above_hull_meV_per_atom": 33, "band_gap_eV": 0.18, "band_gap_with_spin_orbit_eV": 0.1, "magnetic_order": "antiferromagnetic"}, "notes_on_the_results": {"notes": ["With 1% less and more volume (steps of 0.01 in ln V), and the shape and atoms relaxed, in the same magnetic order, the pressure changes by +0.39 and −0.36 GPa, which is a bulk modulus of 37.6 GPa. Each 1% of volume changes a by 0.33% and c by 0.33%.", "The r²SCAN gap changes by −4 meV when squeezed and by +4 meV when stretched, so dE/d ln V is 0.43 eV and dE/dP is −11.5 meV per GPa.", "The least direct gap changes by −3 meV when squeezed and by +3 meV when stretched, so its dE/d ln V is 0.26 eV and its dE/dP is −7.0 meV per GPa.", "The integral of the spin density's size, which is 0.10 μB per atom, changes by −0.46% when squeezed and by +0.45% when stretched, so d ln m/d ln V is 0.45.", "A slope of under 1 eV in the volume is within the method's error, so even its sign is unsure.", "Spin–orbit coupling may invert the bands, and these values, which leave it out, could then be far off.", "The remaining notes are on the crystal's structure and ground state.", "Without a U, the gap in r²SCAN of a compound with moments on an open d shell can be several times too narrow."]}, "run_times": {"this_property": ["r²SCAN relaxation in a fixed cell, 5 runs (22 atoms, 5×5×5 k-mesh, spin-polarised): from 24 s (1 step) to 46 s (3 steps) on 16 vCPUs (Intel Xeon), summing to 2.9 min.", "r²SCAN single point with band energies, 3 runs (22 atoms, 5×5×5 k-mesh, bands at 73 k-points, spin-polarised): 30 to 58 s each on 16 vCPUs (Intel Xeon), summing to 2.4 min.", "Together these used 84 vCPU-minutes."]}}